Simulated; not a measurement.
{"formula": "SrNbO3", "space_group": "Cmcm", "property": "orbital make-up of the electronic states", "method": {"name": "r²SCAN, with Löwdin's projections of the states", "program": "our DFT code", "known_error": "In our tests on 61 crystals, our DFT code and VASP agreed within 0.05 eV on a centre and 1 point on a share nine times in ten, but another choice of orbitals often changes a share by 10 to 60% of itself, and typically moves a centre by 0.1 eV, or by 0.3 for an early metal's d and 0.7 for a metal's p."}, "notes": ["Our DFT code projects the states on free atoms' orbitals, made orthogonal by Löwdin's method, and our own script averages over energy, so counts and shares are approximate.", "A shell's centre is the mean energy of the middle 80% of its filled states, over all its element's atoms, and its marks are the means around their 10% and 90% points. Its count includes its share of the bonds, so a formally empty shell has one too.", "What a shell has below the lowest energy that is counted, as in the 2s bands of N, O and F, is left out, so its count can be short.", "Energies are from the Fermi level, and states are counted down to −12 eV. A shell may have gaps between its marks, so its centre is a mean and needn't be a level. Weight in a distant band can pull a mark far out, and the centre too.", "Densities of states are of both spins, and are converged to about 5%, except beside narrow peaks and in dips. Those at the Fermi level are averaged over about 0.1 eV, so beside a steep edge they take in its tail.", "The rest of the states lies in shells that aren't named, such as most elements' outer s, or in no orbital, as between the atoms. Most metals' empty p shells aren't projected on, so their neighbours' counts and shares take in part of that weight.", "The empty d shell of Sr is projected on for the shares, and not for the counts.", "The d shell of Sr is wide enough to take in part of the neighbours' states, so its weight at the Fermi level can be too high."], "structure": {"cell": {"a": 3.959, "b": 16.748, "c": 4.104}, "sites": [["Sr", "4c", 0, 0.1702, 0.25], ["Nb", "4c", 0, 0.4368, 0.25], ["O", "4c", 0, 0.3155, 0.25], ["O", "4c", 0, 0.5679, 0.25], ["O", "4c", 0, 0.9328, 0.25]], "relaxed_in": "r²SCAN", "starting_structure": "a calculated one from the Alexandria database"}, "values": {"filled_shells": {"Nb 4d": {"electrons_per_atom": 2.9, "centre_eV": -5.39, "lower_mark_eV": -8.0, "upper_mark_eV": -0.6}, "O 2p": {"electrons_per_atom": 5.0, "centre_eV": -5.36, "lower_mark_eV": -7.5, "upper_mark_eV": -3.8}}, "states_at_the_fermi_level_per_eV_per_atom": 0.21, "mean_states_per_eV_per_atom_in_ranges_from_the_fermi_level": {"−1.5 to 0 eV": 0.12, "−0.3 to 0 eV": 0.18, "0 to 0.3 eV": 0.22, "0 to 1.5 eV": 0.31}, "shares_at_the_fermi_level_percent": {"Nb 4d": 78, "O 2p": 15, "Sr 4d": 4, "the rest": 2}, "states_at_the_fermi_level_per_eV_per_atom_of_its_element": {"Sr 4d": 0.047, "Nb 4d": 0.81, "O 2p": 0.053}}, "ground_state": {"method": "r²SCAN", "program": "our DFT code", "energy_above_hull_meV_per_atom": 89, "magnetic_order": "none"}, "notes_on_the_results": {"notes": ["Within 1.5 eV of the Fermi level the density of states, per eV and atom and averaged over about 0.1 eV, is highest (0.44) at +1.25 eV. Within 1.5 eV of the Fermi level it is lowest (0.085) at −0.55 eV.", "The remaining notes are on the crystal's structure and ground state.", "Another structure of this formula, a measured one (COD 1521114) in space group Pnma, lies 89 meV per atom below the crystal."]}, "run_times": {"this_property": ["Our DFT code, r²SCAN single point with density of states, 2 runs (10 atoms, 9×9×9 k-mesh, 4,624-point k-mesh for the density of states): 48 to 57 s each on 16 vCPUs (Intel Xeon).", "Of these, the runs added for the analysis of the shells (methods run: r²SCAN) used 15 vCPU-minutes.", "Of these, the runs added for the analysis of the Fermi level (methods run: r²SCAN) used 13 vCPU-minutes.", "A calculation may also rest on runs that weren't added for it."]}}